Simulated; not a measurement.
{"formula": "NaLi3U2Se6", "space_group": "C2/m", "property": "relaxed structure and formation energy", "method": {"name": "r²SCAN", "program": "dft", "known_error": "On compounds of Pa to Cm in our tests, with or without rVV10, it missed over 50 measured formation enthalpies by 0.07 to 0.08 eV per atom and 147 volumes by 2.2% on average. Its competing phases and elements may have used any of our builds. Put on one zero, their energies agreed within 0.13 meV per atom in nine of ten, but about one magnetic run in fifty ended in another state."}, "notes": ["A learned potential took the relaxation's first steps, and DFT finished it. No distortion of lower symmetry was looked for, except any that an order of spins or orbitals brings, so the crystal may be unstable against one.", "The values with spin–orbit coupling rest on a further run, with no atom moved and the spins started along c. All the others leave it out. With Pa to Cm we haven't tested the coupling's effect on the formation energy against measurement, and it can differ much between functionals and between programs.", "The hull is built from a list of measured and predicted phases of these elements, in the same method. Most of those were relaxed by a learned potential and then loosely by DFT, which in a few left the potential's cell as it was.", "In our tests the cohesive energies of Th to Cm missed by up to 1 eV per atom.", "A label such as Li1 counts that element's sites, in the structure's order.", "The formation energy is relative to bcc Na, bcc Li, α-U and trigonal Se.", "Our list of phases has no other structure of this formula, so none was compared.", "A partly filled 5f shell has several states in r²SCAN, and a calculation can end in one that is up to 0.1 eV per atom above the lowest, with another gap and another ranking of the magnetic orders.", "The moments on uranium are the spins alone, without the orbital moment, which opposes the spin and is usually as large or larger. The real moments on uranium, and their order, may be quite different, or they may vanish.", "Uranium has no stable isotope, so this crystal is radioactive.", "r²SCAN can give a metal moments that are too large, or that the real one lacks, and can choose the wrong order."], "caution": "Some of these results are doubtful; see the notes after them.", "structure": {"cell": {"a": 17.262, "b": 4.143, "c": 8.139, "beta": 102.01}, "sites": [["Na", "2a", 0, 0, 0], ["Li", "2c", 0, 0, 0.5], ["Li", "4i", 0.3397, 0, 0.1619], ["U", "4i", 0.341, 0, 0.6788], ["Se", "4i", 0.1699, 0, 0.5758], ["Se", "4i", 0.1744, 0, 0.0917], ["Se", "4i", 0.5001, 0, 0.7351]], "relaxed_in": "r²SCAN", "before_relaxation": {"source": "a calculated one from the Alexandria database", "space_group": "C2/m", "cell": {"a": 17.287, "b": 4.08, "c": 8.165, "beta": 102.07}, "sites": [["Na", "2a", 0, 0, 0], ["Li", "2c", 0, 0, 0.5], ["Li", "4i", 0.3397, 0, 0.1658], ["U", "4i", 0.3396, 0, 0.6753], ["Se", "4i", 0.1689, 0, 0.5773], ["Se", "4i", 0.1747, 0, 0.0917], ["Se", "4i", 0.4989, 0, 0.7326]]}}, "values": {"formation_energy_eV_per_atom": -1.498, "energy_above_hull_meV_per_atom": 42, "cohesive_energy_eV_per_atom": 4.16, "band_gap_eV": 0.0, "states_at_fermi_level_per_eV_per_atom": 0.34, "unenhanced_sommerfeld_coefficient_mJ_per_K2_per_mol_of_atoms": 0.8, "density_g_per_cm3": 5.8, "volume_Å3_per_atom": 23.72, "magnetic_order": "ferromagnetic", "kind_of_order_is_decided_in_this_method": false, "net_moment_μB_per_formula_unit": 4.0, "formation_energy_with_spin_orbit_eV_per_atom": -1.5, "band_gap_with_spin_orbit_eV": 0.0, "states_at_fermi_level_with_spin_orbit_per_eV_per_atom": 0.43, "dimensions_of_bonding": 3, "is_polar": false, "nearest_neighbours_Å": {"U–Se": 2.69, "Li–Se": 2.72, "Na–Se": 2.95}, "neighbours": {"Na": "6 Se (2 at 2.95 and 4 at 2.99 Å) [NaSe₆ octahedron]", "Li1": "6 Se (4 at 2.82 and 2 at 2.87 Å) [LiSe₆ octahedron, angles 85 to 95°]", "Li2": "6 Se at 2.72 to 3.00 Å [LiSe₆ octahedron, uneven bonds, angles 86 to 99°]", "U": "6 Se at 2.69 to 2.91 Å [USe₆ octahedron, angles 83 to 97°]", "Se1": "3 Li (1 at 2.87 and 2 at 3.00 Å) and 3 U (1 at 2.90 and 2 at 2.91 Å)", "Se2": "3 Li (1 at 2.79 and 2 at 2.90 Å), 2 U at 2.84 Å and 1 Na at 2.95 Å", "Se3": "1 U at 2.69 Å, 3 Li (1 at 2.72 and 2 at 2.82 Å) and 2 Na at 2.99 Å"}, "shortest_distances_of_other_pairs_Å": {"Na–Li": 3.9, "Li–U": 3.94, "Na–U": 3.96}, "lowest_mixture_of_other_formulas": [{"formula": "Li2USe3", "space_group": "C2/m", "share_of_atoms": 0.75, "formation_energy_eV_per_atom": -1.53, "structure_is_by_analogy": true}, {"formula": "Na2USe3", "space_group": "C2/m", "share_of_atoms": 0.25, "formation_energy_eV_per_atom": -1.569, "structure_is_by_analogy": true}], "energy_above_that_mixture_meV_per_atom": 42}, "notes_on_the_results": {"notes": ["The states at the Fermi level are averaged over about 0.1 eV. Its bands overlap so little that this average may be what gives it most of them, so they and the Sommerfeld coefficient are only rough.", "Through its 6 Se, Na shares edges with 2 Na, 6 Li and 4 U, and corners with 6 Li. Through its 6 Se, Li1 shares edges with 2 Na, 6 Li and 4 U, and corners with 4 Na and 2 U. Through its 6 Se, Li2 shares edges with 2 Na, 6 Li and 4 U, and corners with 1 Na and 5 U. Through its 6 Se, U shares edges with 2 Na, 6 Li and 4 U, and corners with 6 Li.", "The magnetic order is undecided, since the lowest states are too close to rank with confidence.", "Any gap is under 0.05 eV, as the valence and conduction bands touch or nearly do. r²SCAN puts the filled 5f levels of uranium too high and the empty ones too low, which can close a gap, and then makes its magnetic order unreliable."]}, "run_times": {"relaxation_and_ground_state": ["The learned potential PET-OMat, first guess at the structure, which DFT may not use (12 atoms): 9 s on 4 vCPUs (AMD EPYC).", "r²SCAN single point (12 atoms, 36 k-points, spin-polarised): 60 s on 4 vCPUs (Intel Xeon).", "r²SCAN single point, 11 runs (spin-polarised): from 21 s (12 atoms, 135 k-points, light settings) to 2.7 min (24 atoms, 144 k-points) on 16 vCPUs, summing to 11 min.", "r²SCAN relaxation, 2 runs (spin-polarised): 91 s (12 atoms, 162 k-points, 7 steps) and 4.4 min (24 atoms, 40 k-points, 5 steps) on 16 vCPUs.", "r²SCAN single point (12 atoms, 135 k-points, light settings): 29 s on 4 vCPUs (Intel Xeon).", "r²SCAN single point, 10 runs (spin-polarised): from 11 s to 2.1 min (both of those: 24 atoms, 72 k-points, light settings) on 16 vCPUs, summing to 8.9 min.", "r²SCAN single point with band energies, 2 runs (12 atoms, 288 k-points, spin-polarised): 58 s (bands at 216 k-points) and 1.8 min (bands at 26 k-points) on 16 vCPUs.", "r²SCAN single point with density of states (12 atoms, 80 k-points, 640-point k-mesh for the density of states, spin-polarised): 84 s on 16 vCPUs (Intel Xeon).", "r²SCAN+SOC single point with density of states (12 atoms, 80 k-points, 640-point k-mesh for the density of states): 3.3 min on 16 vCPUs (Intel Xeon).", "Together these used 9.0 vCPU-hours."]}}